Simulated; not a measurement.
{"formula": "Hf2ZrCo2", "space_group": "P4/mbm", "property": "Bader charges", "method": {"name": "r²SCAN, with Bader's analysis of the density", "program": "our DFT code", "known_error": "In our tests on over 100 crystals, our DFT code's and VASP's mean charges of an element differed by 0.01 e in the median, and by about 0.3 e at most, in perchlorates, where our DFT code's match a calculation with all the electrons."}, "notes": ["A Bader charge is not an oxidation state: in a salt it's usually smaller, and in an alloy it also counts how the atoms share the space.", "Our own script averages the atoms' charges, and gives any maximum of the density on a bond between two like atoms of a non-metal or metalloid to those atoms.", "Electrons between the atoms, as in an electride, count as an atom's unless the density has a maximum there.", "The values leave out spin–orbit coupling.", "The remaining notes are on the crystal's structure and ground state.", "r²SCAN puts the magnetic metals Cr, Fe and Co too low in energy beside many of their compounds, so one that has been made can seem unstable, most of all where that element is among its competing phases.", "r²SCAN can give a metal moments that are too large, or that the real one lacks, and can choose the wrong order."], "structure": {"cell": {"a": 7.303, "c": 3.239}, "sites": [["Hf", "4g", 0.1595, 0.6595, 0], ["Zr", "2b", 0, 0, 0.5], ["Co", "4h", 0.3682, 0.8682, 0.5]], "relaxed_in": "r²SCAN", "starting_structure": "a calculated one from the Alexandria database"}, "values": {"mean_charges_e": {"Hf": 1.22, "Zr": 0.84, "Co": -1.64}, "mean_basin_volumes_Å3": {"Hf": 15.3, "Zr": 17.8, "Co": 19.0}}, "ground_state": {"method": "r²SCAN", "program": "our DFT code", "energy_above_hull_meV_per_atom": 181, "magnetic_order": "antiferromagnetic"}, "run_times": {"this_property": ["Our DFT code, r²SCAN single point with Bader charges (10 atoms, 500 k-points, spin-polarised): 76 s on 16 vCPUs (Intel Xeon)."]}}